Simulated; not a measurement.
{"formula": "MoI2", "space_group": "Cmce", "property": "relaxed structure and ground state", "method": {"name": "B3LYP", "program": "dft", "in_general": "The crystal is relaxed with density functional theory in a plane-wave PAW code, using B3LYP, a hybrid functional that was fitted to molecules, with a fifth of exact exchange, with spin. DFT starts from a learned potential's guess (PET-MAD or PET-OMat) where that lies near the starting structure, and from the starting structure too where the guess goes far. A few collinear magnetic orders are tried wherever a moment survives, and the relaxation keeps the starting symmetry unless such an order lowers it. All this is at 0 K, for perfectly ordered crystals, without zero-point energy, spin–orbit coupling, a Hubbard U or long-range dispersion forces. Here r²SCAN relaxes each crystal first and searches its magnetic orders. B3LYP then relaxes it again on a coarser k-mesh, and its energy is corrected to the usual mesh by the change that r²SCAN shows between the two. In HSE06, where we tested it, that leaves an error of about 2 meV per atom in an insulator, and up to 20 in a metal. Where both functionals give a crystal no moments and a gap of over 0.15 eV, and r²SCAN shows that the coarser mesh displaces its structure, that is corrected in the same way.", "caveats": ["Spin–orbit coupling, which is left out, may narrow this gap. In our tests on 207 iodides, pooled over methods from PBE and r²SCAN to hybrids and G₀W₀, it took 0.2 eV off the gap in the median, and up to 0.5."]}, "caution": "Some of these results are doubtful; see the notes after them.", "values": {"volume_Å3_per_atom": 44.39, "density_g_per_cm3": 4.36, "formation_energy_eV_per_atom": -0.497, "band_gap_eV": 2.85, "least_direct_gap_eV": 2.85, "magnetic_order": "none"}, "structure": {"cell": {"a": 18.538, "b": 13.132, "c": 13.13}, "sites": [["Mo", "8d", 0.1021, 0, 0], ["Mo", "8f", 0, 0.0699, 0.1257], ["Mo", "8f", 0, 0.1257, 0.9301], ["I", "8d", 0.257, 0, 0], ["I", "8f", 0, 0.1665, 0.3335], ["I", "16g", 0.1071, 0.0596, 0.7931], ["I", "16g", 0.1072, 0.2068, 0.0596]], "relaxed_in": "B3LYP", "starting_structure": "a measured one from the Crystallography Open Database", "before_relaxation": {"space_group": "Cmce", "cell": {"a": 15.803, "b": 12.562, "c": 12.562}, "sites": [["Mo", "8d", 0.1193, 0, 0], ["Mo", "8f", 0, 0.0654, 0.1356], ["Mo", "8f", 0, 0.1357, 0.9347], ["I", "8d", 0.2968, 0, 0], ["I", "8f", 0, 0.1505, 0.3492], ["I", "16g", 0.1233, 0.0736, 0.7915], ["I", "16g", 0.1237, 0.2086, 0.0733]]}}, "measured": ["Measured at an unlisted temperature: a = 15.803 Å, b = 12.562 Å and c = 12.562 Å (Zhurnal Neorganicheskoi Khimii 26, 1964, 1981; COD 1529547). The relaxed volume is 28.2% larger. In the measured cell, the relaxed fractional coordinates put the farthest atom 0.63 Å from its measured place. One Mo atom's 5 nearest I in the measured crystal lie at a mean of 2.79 Å, and in the relaxed one the same atoms lie at a mean of 2.86 Å. Either the calculation or the measurement may be at fault, since published coordinates are often much less sure than the cell."], "notes_on_the_results": {"notes": ["Relaxed MoI₂: space group Cmce, 36 atoms in the primitive cell, 44.39 Å³ per atom, 4.36 g/cm³", "Neighbours: Mo1, Mo2 and Mo3 have 4 Mo at 2.67 Å and 5 I at 2.82 to 3.01 Å. I1 has 1 Mo at 2.87 Å. I2 has 2 Mo at 3.01 Å (140° apart). I3 and I4 have 3 Mo at 2.82 to 2.83 Å.", "The strongest bonds, judged by their lengths, form layers, and the shortest contact between those is I–I at 4.67 Å.", "DFT ends in this structure both from the starting structure and from a learned potential's guess. Those two relaxations were in r²SCAN, from whose result B3LYP went on.", "Formation energy: −0.497 eV per atom, from bcc Mo (space group Im-3m) and solid I₂ (space group Cmce).", "Magnetism: no moments.", "r²SCAN had relaxed the crystal to 37.90 Å³ per atom.", "Band gap (B3LYP): 2.85 eV, direct, at Γ. The conduction bands are as low at the zone-boundary point k = (0.5, 0.5, 0.5), to within 0.01 eV. Spin–orbit coupling, which is left out, may narrow this gap. In our tests on 207 iodides, pooled over methods from PBE and r²SCAN to hybrids and G₀W₀, it took 0.2 eV off the gap in the median, and up to 0.5. On this structure r²SCAN's gap is 1.85 eV, and direct. Here k is in the reciprocal axes of the conventional cell."], "on_the_method": {"caveats": ["Its layers, chains or molecules are all but unbound in this functional, so its volume probably depends on where the relaxation stopped."]}}, "run_times": {"this_calculation": ["The learned potential PET-MAD, first guess at the structure, which DFT may not use (36 atoms): 13 s on 4 vCPUs (Intel Xeon).", "r²SCAN single point, 3 runs (36 atoms): from 20 s (8 k-points, spin-polarised) to 24 s (36 k-points) on 16 vCPUs (AMD EPYC), summing to 65 s.", "r²SCAN single point (36 atoms, 4 k-points): 58 s on 4 vCPUs (Intel Xeon).", "r²SCAN relaxation, 3 runs (36 atoms): from 23 s (32 k-points, 2 steps) to 35 s (8 k-points, 6 steps) on 16 vCPUs, summing to 86 s.", "B3LYP relaxation, 2 runs (36 atoms, 4 k-points): 51 s (2 steps) and 91 s (6 steps) on 32 vCPUs (AMD EPYC).", "r²SCAN single point with band energies, 2 runs (36 atoms, 8 k-points, bands at 26 k-points): 48 to 64 s each on 16 vCPUs.", "B3LYP single point with band energies (36 atoms, 4 k-points, bands at 1 k-point): 48 s on 32 vCPUs (AMD EPYC).", "Together these used 2.9 vCPU-hours."]}}